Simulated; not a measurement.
{"material": "amorphous SiO₂/largely crystalline HfO₂ with an oxide layer of 50% Sr and 50% Zr, at 10.9×10¹⁴ cations/cm²", "family": "thinner and thicker dipole layers between amorphous silica and largely crystalline hafnia", "design": {"dopant": "Zr", "codopant": "Sr", "share": 50, "cations": 12}, "added_cations_1e14_per_cm2": {"Sr": 5.44, "Zr": 5.44}, "method": "Learned potentials made this structure. NEP89 quenched the two films, and PET-MAD relaxed them, and then, with every mass set to 25 u, melted the middle of the stack at 5000 K, held it at 3200 K for 4.5 ps, cooled it to 1400 K in 9 ps and then to 100 K, and relaxed it. r²SCAN at 500 eV (PAW, Γ point, dipole correction) then relaxed it for up to 12 steps, towards 0.12 eV/Å. Atoms tagged 0 stayed where the potentials put them, and those tagged 2 moved as one body. The undoped stacks' and crystalline oxides' values were calculated beforehand in the DFT code, with the same PAW files. A threshold shift is the vacuum step of a blank, which is the same stack with a layer of HfO₂, less this stack's. The blank's layer has as many cations as this one. What HSE06 adds to the blank is taken from a blank with eight. No cell was tested for whether bonds still join the silica to the hafnia.", "check_against_measurements": "At this dose the method failed its check. With La, Al and Y, mean shifts from the blank were 0.37 V off, where predicting no shift gives 0.29, though the three came out in the measured order. From the stack with no layer, which wasn't the check's zero, they were 0.20 V off. The measured values were interpolated or scaled from other doses, and the other elements and quantities are unchecked at this one. Measured with Sr alone, in other stacks: the most negative of five caps of unknown dose (Kirsch et al., Applied Physics Letters, 2008), whose shifts were 0.25 to 0.6 V in size (Sivasubramani et al., VLSI Symposium 2007). No measured shift was compared for Zr.", "limits": "There is no silicon channel, gate metal or fixed charge, and the layer was put at the interface by hand. The potentials have no explicit long-range electrostatics. PET-MAD's energies favour large dipoles more than r²SCAN's do, so it probably exaggerates differences between layers. The slab's free faces can set its gap. The melt's height is fixed by an assumed volume for each oxide, which the added thickness mostly repeats.", "note": "This is one small glass. Its step scatters from glass to glass by 0.6 to 1.2 V, depending on the layer, so only the mean of many is a prediction. A state's shares are as the DFT code divides it among the atoms, and another division would give other shares.", "zero_of_the_shifts": "The blank only adds HfO₂ to HfO₂, which should shift nothing, yet its vacuum step lies 0.41 ± 0.05 V from that of the stack with no layer, for an unknown cause. So the zero of these shifts is unsure by about that much, and those from the blank were mostly more negative than the measured ones.", "threshold_shift_of_all_cells_V": {"mean": -0.906, "standard_error": 0.074, "cells": 127, "mean_from_the_stack_with_no_layer": -0.501}, "r2SCAN": {"vacuum_step_hafnia_less_silica_eV": 0.297, "slab_gap_eV": 3.968, "highest_filled_state_shares": {"Si": 0.0, "O": 0.95, "Hf": 0.05, "Zr": 0.0, "Sr": 0.0}, "lowest_empty_state_shares": {"Si": 0.21, "O": 0.64, "Hf": 0.01, "Zr": 0.09, "Sr": 0.06}, "threshold_shift_V": -1.881, "largest_force_left_eV_per_angstrom": 0.164, "dopants": {"Sr": {"effective_coordination_number": 5.55, "oxygen_bond_angstrom": 2.53, "share_of_its_oxygens_on_Si": 0.53, "share_of_its_oxygens_on_Hf": 0.37}, "Zr": {"effective_coordination_number": 4.62, "oxygen_bond_angstrom": 2.037, "share_of_its_oxygens_on_Si": 0.54, "share_of_its_oxygens_on_Hf": 0.21}}, "Si_O_Si_bridges": 41, "oxygens_on_one_Si": 15, "O_O_bonds": 0}, "structure_from_the_learned_potentials": {"cell_angstrom": [10.5, 10.5, 31.0], "elements": "Si Si O O O O O Si O O Si O O O Si O O O Si O O Si Si O O O O Si O O O O Si O Si O Si O Si O O O O O Si O Si Si Si O O Si Si O O O O O O Si O O O O O Si O Si Si O Si O O O O Hf O Hf Hf Hf O O O O O O Hf Hf Hf O O O Hf Hf Hf O O O O O Hf O O O O Hf Hf O O Hf O Hf O O O Hf Hf O O O Hf Hf O O Hf O Hf Hf O Hf O Hf O O O O O O O O O O O O Zr O O O Sr O O O O Sr O O Zr O Sr Sr Zr O Zr O O O O O Zr O Zr Sr Sr O", "tags": "000111010100000011001001000110110001111011011111100000000101101100010110222122122112112112122112112122221111222212121212121111222122111111112222111111111111111111111111111111", "positions_angstrom": [[7.484, 8.54, 6.437], [7.099, 0.85, 6.426], [1.597, 6.34, 6.095], [6.112, 2.093, 11.572], [5.328, 4.784, 12.403], [6.649, 0.857, 19.537], [4.735, 9.194, 9.104], [2.807, 7.198, 11.28], [6.748, 2.186, 5.56], [9.334, 1.272, 11.328], [2.865, 2.581, 6.562], [6.34, 3.605, 7.67], [8.898, 7.745, 6.484], [1.711, 3.65, 6.126], [1.023, 4.974, 6.737], [5.766, 0.5, 7.326], [0.978, 0.405, 10.81], [8.619, 6.323, 12.276], [5.43, 6.338, 6.201], [4.28, 2.982, 5.922], [8.382, 3.652, 12.007], [6.027, 9.98, 8.576], [9.657, 0.68, 8.256], [9.88, 4.996, 10.311], [5.428, 6.012, 7.816], [2.886, 7.628, 8.052], [1.308, 4.886, 8.339], [4.942, 5.101, 10.902], [1.568, 6.352, 10.603], [9.919, 5.189, 6.545], [6.718, 0.074, 9.936], [0.906, 3.585, 15.078], [6.574, 5.019, 8.453], [10.076, 2.051, 9.05], [5.82, 3.424, 6.129], [1.583, 2.973, 10.342], [6.479, 9.882, 11.463], [0.678, 2.335, 12.593], [1.098, 3.691, 13.47], [6.456, 7.503, 5.771], [3.789, 1.483, 10.356], [9.913, 9.084, 11.93], [7.07, 8.876, 7.985], [4.219, 6.538, 10.763], [9.354, 4.949, 11.899], [6.377, 4.888, 10.027], [7.131, 8.849, 15.877], [4.696, 1.351, 11.692], [9.95, 10.272, 10.873], [3.097, 2.569, 8.162], [2.08, 8.963, 5.966], [1.762, 10.338, 6.796], [2.645, 7.499, 6.447], [8.332, 1.097, 7.446], [2.472, 10.2, 8.24], [7.482, 9.965, 5.626], [10.321, 6.966, 8.496], [2.643, 8.655, 10.472], [4.007, 6.961, 5.758], [0.556, 5.811, 9.484], [4.939, 10.219, 11.844], [2.395, 1.121, 6.042], [9.432, 9.98, 9.36], [3.965, 4.057, 10.148], [0.201, 0.15, 7.126], [9.241, 6.435, 7.374], [7.943, 5.784, 8.066], [0.448, 1.986, 10.96], [3.154, 8.936, 8.974], [2.784, 7.595, 12.814], [3.06, 2.803, 9.74], [5.884, 4.93, 5.473], [5.619, 4.12, 23.51], [5.622, 7.62, 23.504], [8.147, 0.626, 23.704], [0.724, 7.668, 21.355], [8.144, 7.625, 23.701], [4.363, 0.62, 25.088], [5.711, 0.267, 21.215], [9.612, 4.122, 25.1], [2.893, 7.617, 23.695], [7.302, 7.564, 19.39], [4.417, 1.725, 20.48], [0.372, 0.633, 23.506], [1.742, 5.897, 21.876], [2.48, 5.417, 17.774], [4.364, 4.118, 25.093], [8.1, 2.27, 19.856], [2.577, 2.512, 20.232], [5.653, 2.372, 25.467], [3.744, 8.378, 17.446], [0.368, 4.12, 23.516], [9.613, 7.623, 25.088], [5.246, 2.117, 18.517], [0.182, 4.456, 21.449], [3.213, 2.366, 25.522], [9.66, 8.907, 21.148], [6.564, 3.663, 19.576], [0.404, 9.375, 25.45], [9.202, 3.338, 21.034], [1.781, 9.371, 23.983], [0.371, 7.619, 23.506], [2.897, 0.623, 23.697], [3.214, 9.368, 25.508], [9.666, 6.243, 21.134], [0.371, 0.398, 21.305], [5.818, 4.172, 21.374], [9.416, 0.697, 19.922], [8.463, 5.878, 25.521], [9.616, 0.624, 25.091], [5.624, 0.63, 23.508], [1.777, 2.37, 23.996], [4.95, 0.744, 17.153], [5.652, 9.371, 25.455], [4.734, 6.398, 19.334], [7.029, 5.873, 23.993], [3.515, 4.036, 16.738], [8.144, 4.123, 23.713], [3.221, 2.582, 18.296], [3.214, 5.873, 25.519], [5.251, 8.164, 18.63], [7.031, 9.375, 23.992], [1.312, 2.362, 21.873], [3.89, 4.254, 20.824], [7.972, 7.617, 21.168], [6.749, 2.354, 21.844], [4.362, 7.618, 25.083], [1.776, 5.867, 23.995], [8.466, 9.374, 25.519], [2.882, 5.756, 19.712], [0.403, 5.875, 25.467], [7.029, 2.374, 23.998], [1.634, 9.417, 21.879], [8.488, 2.326, 17.917], [4.823, 9.419, 20.122], [4.225, 5.161, 15.229], [6.896, 5.841, 21.815], [7.025, 9.332, 21.871], [8.774, 2.419, 14.748], [1.644, 0.777, 19.845], [8.465, 2.373, 25.527], [5.652, 5.872, 25.46], [0.405, 2.37, 25.47], [2.893, 4.119, 23.71], [4.716, 0.766, 15.152], [9.409, 4.891, 17.032], [3.185, 10.066, 14.987], [5.362, 3.75, 17.336], [4.157, 7.718, 15.12], [1.379, 4.177, 19.866], [6.043, 2.29, 14.256], [3.839, 1.659, 13.008], [3.57, 2.531, 15.432], [0.408, 6.765, 17.54], [0.266, 1.364, 16.967], [0.093, 4.843, 12.91], [7.702, 2.047, 13.181], [7.956, 9.894, 16.782], [2.297, 10.009, 12.766], [7.721, 2.565, 9.847], [8.309, 8.159, 12.798], [8.12, 8.145, 14.759], [4.373, 3.71, 13.824], [6.79, 8.314, 11.5], [6.392, 7.701, 16.791], [5.949, 9.573, 15.004], [7.517, 10.448, 12.595], [2.592, 4.122, 13.082], [9.482, 0.133, 17.853], [0.199, 9.161, 17.751], [9.802, 3.074, 16.322], [7.132, 5.405, 17.804], [2.362, 10.406, 17.501], [1.619, 7.298, 19.635]]}, "structure_after_r2SCAN": {"cell_angstrom": [10.5, 10.5, 31.0], "elements": "Si Si O O O O O Si O O Si O O O Si O O O Si O O Si Si O O O O Si O O O O Si O Si O Si O Si O O O O O Si O Si Si Si O O Si Si O O O O O O Si O O O O O Si O Si Si O Si O O O O Hf O Hf Hf Hf O O O O O O Hf Hf Hf O O O Hf Hf Hf O O O O O Hf O O O O Hf Hf O O Hf O Hf O O O Hf Hf O O O Hf Hf O O Hf O Hf Hf O Hf O Hf O O O O O O O O O O O O Zr O O O Sr O O O O Sr O O Zr O Sr Sr Zr O Zr O O O O O Zr O Zr Sr Sr O", "tags": "000111010100000011001001000110110001111011011111100000000101101100010110222122122112112112122112112122221111222212121212121111222122111111112222111111111111111111111111111111", "positions_angstrom": [[7.484, 8.54, 6.437], [7.099, 0.85, 6.426], [1.597, 6.34, 6.095], [6.026, 2.057, 11.537], [5.288, 4.724, 12.428], [6.683, 0.426, 19.459], [4.735, 9.194, 9.104], [2.776, 7.172, 11.267], [6.748, 2.186, 5.56], [9.221, 1.237, 11.254], [2.865, 2.581, 6.562], [6.34, 3.605, 7.67], [8.898, 7.745, 6.484], [1.711, 3.65, 6.126], [1.023, 4.974, 6.737], [5.766, 0.5, 7.326], [0.91, 0.416, 10.772], [8.527, 6.328, 12.084], [5.43, 6.338, 6.201], [4.28, 2.982, 5.922], [8.312, 3.648, 11.974], [6.027, 9.98, 8.576], [9.657, 0.68, 8.256], [9.875, 4.93, 10.274], [5.428, 6.012, 7.816], [2.886, 7.628, 8.052], [1.308, 4.886, 8.339], [4.927, 5.065, 10.928], [1.536, 6.34, 10.593], [9.919, 5.189, 6.545], [6.702, 0.083, 9.927], [0.788, 3.44, 14.939], [6.574, 5.019, 8.453], [10.076, 2.051, 9.05], [5.82, 3.424, 6.129], [1.573, 2.955, 10.269], [6.435, 9.864, 11.442], [0.481, 2.45, 12.406], [0.98, 3.704, 13.367], [6.456, 7.503, 5.771], [3.756, 1.419, 10.294], [9.891, 9.083, 11.927], [7.07, 8.876, 7.985], [4.191, 6.498, 10.781], [9.286, 4.94, 11.845], [6.355, 4.884, 10.025], [7.061, 8.646, 15.776], [4.618, 1.297, 11.656], [9.895, 10.266, 10.862], [3.097, 2.569, 8.162], [2.08, 8.963, 5.966], [1.762, 10.338, 6.796], [2.645, 7.499, 6.447], [8.332, 1.097, 7.446], [2.472, 10.2, 8.24], [7.482, 9.965, 5.626], [10.321, 6.966, 8.496], [2.632, 8.635, 10.463], [4.007, 6.961, 5.758], [0.536, 5.79, 9.477], [4.897, 10.178, 11.831], [2.395, 1.121, 6.042], [9.418, 9.967, 9.328], [3.973, 4.016, 10.151], [0.201, 0.15, 7.126], [9.241, 6.435, 7.374], [7.943, 5.784, 8.066], [0.362, 2.004, 10.802], [3.154, 8.936, 8.974], [2.702, 7.556, 12.799], [3.058, 2.774, 9.736], [5.884, 4.93, 5.473], [5.542, 3.579, 23.432], [5.545, 7.079, 23.426], [8.07, 0.086, 23.627], [0.466, 7.174, 21.285], [8.067, 7.084, 23.624], [4.286, 0.079, 25.01], [5.692, -0.178, 21.127], [9.536, 3.581, 25.022], [2.816, 7.076, 23.617], [7.042, 7.044, 19.305], [4.527, 1.463, 20.462], [0.295, 0.092, 23.428], [1.584, 5.369, 21.774], [2.337, 4.94, 17.76], [4.287, 3.577, 25.015], [8.157, 1.744, 19.875], [2.618, 2.118, 20.15], [5.576, 1.831, 25.39], [3.581, 8.018, 17.275], [0.292, 3.579, 23.439], [9.536, 7.082, 25.011], [5.345, 1.767, 18.453], [0.072, 3.911, 21.397], [3.136, 1.825, 25.444], [9.358, 8.195, 20.958], [6.687, 3.228, 19.581], [0.328, 8.834, 25.373], [9.572, 2.198, 21.198], [1.704, 8.83, 23.906], [0.294, 7.078, 23.428], [2.82, 0.082, 23.619], [3.137, 8.827, 25.431], [9.451, 5.543, 21.085], [0.365, 0.127, 21.181], [5.702, 3.581, 21.324], [9.41, 0.066, 19.732], [8.386, 5.337, 25.443], [9.539, 0.083, 25.013], [5.547, 0.089, 23.43], [1.7, 1.829, 23.918], [5.016, 0.457, 17.024], [5.575, 8.83, 25.377], [4.452, 6.078, 19.205], [6.952, 5.332, 23.915], [3.611, 3.767, 16.779], [8.067, 3.582, 23.636], [3.334, 2.214, 18.227], [3.137, 5.332, 25.441], [5.079, 7.784, 18.492], [6.954, 8.834, 23.914], [1.526, 1.811, 21.841], [3.818, 3.892, 20.726], [7.727, 7.045, 21.084], [6.787, 1.805, 21.77], [4.285, 7.076, 25.005], [1.7, 5.326, 23.918], [8.389, 8.833, 25.442], [2.677, 5.341, 19.703], [0.326, 5.334, 25.389], [6.952, 1.833, 23.92], [1.374, 8.935, 21.763], [8.589, 2.009, 17.95], [4.709, 9.151, 19.9], [4.186, 4.968, 15.253], [6.747, 5.25, 21.744], [6.849, 8.79, 21.78], [8.701, 2.237, 14.732], [1.637, 0.423, 19.7], [8.388, 1.832, 25.449], [5.576, 5.331, 25.382], [0.328, 1.829, 25.392], [2.816, 3.578, 23.633], [4.731, 0.59, 15.069], [9.424, 4.638, 16.997], [3.178, 9.934, 14.897], [5.47, 3.429, 17.32], [4.114, 7.521, 14.994], [1.276, 3.652, 19.816], [5.97, 2.171, 14.179], [3.702, 1.602, 12.924], [3.547, 2.365, 15.385], [0.524, 6.5, 17.274], [0.305, 1.112, 16.806], [-0.006, 4.928, 12.906], [7.659, 2.005, 13.147], [7.921, 9.684, 16.645], [2.155, 9.966, 12.776], [7.626, 2.541, 9.85], [8.252, 8.123, 12.729], [8.06, 7.918, 14.668], [4.247, 3.594, 13.79], [6.741, 8.298, 11.419], [6.289, 7.519, 16.678], [5.929, 9.379, 14.841], [7.473, 10.403, 12.576], [2.496, 4.109, 13.012], [9.53, -0.182, 17.666], [0.243, 8.868, 17.396], [9.829, 2.837, 16.29], [7.198, 5.063, 17.819], [2.381, 10.147, 17.39], [1.37, 6.842, 19.552]]}, "run_times": ["melt and quench of 2 cells with the learned potential PET-MAD, 64 runs (174 atoms): 2,868 to 5,263 s each on 4 vCPUs (AMD EPYC, Intel Xeon).", "r²SCAN relaxation, 127 runs (174 atoms): 126 to 1,047 s each on 16 vCPUs (AMD EPYC, Intel Xeon).", "HSE06 single point, 4 runs (174 atoms): 421 to 773 s each on 16 vCPUs (AMD EPYC)."]}